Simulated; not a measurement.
{"formula": "B4C", "space_group": "Cm", "property": "the elastic constants, and the bulk, shear and Young's moduli, in HSE06", "method": {"name": "small strains in HSE06, starting from the crystal as relaxed in HSE06", "program": "dft", "run_in": "HSE06", "as_run": ["The DFT code strained the relaxed crystal in HSE06. Its stresses are corrected for a coarse k-mesh by runs of r²SCAN."], "by_quantity": ["elastic constant C₁₁, elastic constant C₁₂, elastic constant C₁₃, elastic constant C₃₃, elastic constant C₄₄, elastic constant C₆₆: HSE06; in the model cell's axes, which needn't be the real crystal's"], "in_general": "The crystal is relaxed in HSE06, with D3 dispersion if its ground state is in HSE06+D3 or has layers, chains or molecules, and strained slightly along each independent direction, in its magnetic order. Each cell's atoms are relaxed on a coarse k-mesh, and r²SCAN's change of stress on a fine one corrects for that, except in magnetic, correlated or nearly gapless insulators. The moduli are Hill's means at 0 K. The DFT code relaxes the crystal and each strained cell's atoms, and gives the stresses. Our own scripts combine them and fit the constants.", "caveats": ["Real boron carbide has mostly B₁₁C icosahedra and C–B–C chains, and is rhombohedral because the C takes different places in different icosahedra. In this ordered monoclinic model it always takes the same."]}, "notes": ["The DFT code strained the relaxed crystal in HSE06. Its stresses are corrected for a coarse k-mesh by runs of r²SCAN."], "values": {"bulk_modulus_in_HSE06_in_GPa": 252, "shear_modulus_in_HSE06_in_GPa": 214, "Young's_modulus_in_HSE06_in_GPa": 501}, "structure": {"cell": {"a": 8.732, "b": 5.579, "c": 5.03, "beta": 118.82}, "sites": [["B", "2a", 0, 0, 0], ["B", "2a", 0.1852, 0, 0.6574], ["B", "2a", 0.3832, 0, 0.6313], ["B", "2a", 0.6938, 0, 0.8082], ["B", "4b", 0.0247, 0.1624, 0.3242], ["B", "4b", 0.1326, 0.2565, 0.1184], ["B", "4b", 0.2508, 0.2543, 0.5142], ["B", "4b", 0.3562, 0.1608, 0.3038], ["C", "2a", 0.1963, 0, 0.9951], ["C", "2a", 0.5725, 0, 0.9236], ["C", "2a", 0.8178, 0, 0.7005]], "relaxed_in": "HSE06", "starting_structure": "a calculated one from the Materials Project"}, "notes_on_the_results": {"notes": ["Elastic constants in GPa (atoms relaxed under strains of about 1%, x along a and y in the plane of a and b): C₁₁ = 529, C₁₂ = 103, C₁₃ = 95.4, C₂₂ = 577, C₂₃ = 93.0, C₃₃ = 587, C₄₄ = 217, C₅₅ = 207, C₆₆ = 201, C₁₅ = −33.8, C₂₅ = 52.1, C₃₅ = 35.7, C₄₆ = 36.5.", "A polycrystal, by Hill's mean: bulk modulus 252 GPa, shear modulus 214 GPa, Young's modulus 501 GPa, Poisson's ratio 0.17.", "Held at the hybrid's lattice and not its own, and with its atoms relaxed, r²SCAN gives a bulk modulus of 253 GPa and a shear modulus of 214 GPa."]}, "run_times": {"this_calculation": ["r²SCAN relaxation in a fixed cell for the elastic constants, 9 runs (15 atoms, 180 k-points): from 9 s (4 steps) to 58 s (5 steps) on 16 vCPUs, summing to 3.1 min.", "HSE06 relaxation in a fixed cell for the elastic constants, 8 runs (15 atoms, 3×3×3 k-mesh): from 18 s to 46 s (both of those: 3 steps) on 16 vCPUs, summing to 3.6 min.", "r²SCAN single point for the elastic constants, 16 runs (15 atoms): from 3 s (3×3×3 k-mesh) to 40 s (180 k-points) on 4 vCPUs (Intel Xeon), summing to 3.1 min.", "Together these used 2.0 vCPU-hours."]}}